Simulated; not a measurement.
{"material": "amorphous Al₀.₆Zr₀.₄O₁.₀₃N₀.₄₄ on GaN", "family": "amorphous insulators on GaN and silicon carbide", "design": {"channel": "GaN", "host": "Al", "guest": "Zr", "share": 0.4, "nitrogen": 0.3}, "what": "one periodic stack of amorphous Al₀.₆Zr₀.₄O₁.₀₃N₀.₄₄ and GaN(0001), with two interfaces", "formula": "Al30Ga120Zr20H18N144O58", "method": "Quenched from the melt with the learned potential PET-MAD, and partly relaxed in r²SCAN with the channel's inner planes held. The barriers use this stack's line-up, HSE06 edges for the channel, and dielectric-dependent PBE0 edges for the vibrating glass. The channel is two mirrored halves, whose backs are capped with hydrogen and face each other across a gap.", "check_against_measurements": {"summary": "Barriers for holes were compared with 18 photoemission values from three groups, mostly of simple oxides on GaN. A change of insulator within one group's values was 0.63 eV off, against 1.03 eV for predicting no change, but among the metal oxides alone it was hardly better than predicting no change. Barriers for electrons failed the same check (1.6 eV off, no better than no change), and oxynitrides, the interface's own dipole and the other properties are unchecked.", "properties": {"barrier for holes": {"bar": "missed, with an error in a change of 0.63 eV, where 0.5 was allowed and predicting no change gives 1.03", "least_change_taken_as_resolved": "0.65 eV"}}, "failed": {"barrier for electrons": "an error in a change of 1.63 eV, against a bar of 0.50 and 1.60 for predicting no change"}}, "known_limit": "Against 12 measured cases on GaN and SiC, ten of this method's conduction edges were within about 0.8 eV, as often high as low. MgO's was about 3 eV too low, and that of an oxide of Al and Ti 1.5 eV too high. So a change in the barrier for electrons between insulators was no better than predicting none.", "caveats": ["By our own rule, a cell is partly crystallised if its cations' strongest Bragg peak is over half a perfect crystal's. Glassy ones have 0.15 to 0.4 of it, and some lie between.", "The hybrid's gaps of these glasses can miss those of real films by about 2 eV either way. Silica's is 9.9 eV against a measured 8.9 (Afanas'ev and Stesmans, 2000), and MgO's barriers on GaN are 2.3 eV for holes and 0.1 for electrons, against a measured 1.2 and 2.8 (Supardan and colleagues, 2019)."], "against_photoemission": "This very pair wasn't compared. In the check's Al₂O₃ on GaN, the insulator's conduction edge over the channel's valence edge is 0.13 eV above the median of 3 series of measurements (whose values span 0.8 eV), and the barrier for holes is within 0.1 eV of the median of 2 series of measurements (whose values span 0.8 eV). In the check's Al₀.₆₄Ti₀.₃₆O₁.₆₈ on GaN, the insulator's conduction edge over the channel's valence edge is 1.55 eV above one group's measured value, and the barrier for holes is 0.66 eV above one group's measured value. Nitrogen moves the valence edge, and this design may miss by another amount.", "quench_ps": 13.8, "partly_crystallised": false, "strongest_bragg_peak_of_the_cations": 0.175, "barriers_ev": {"electrons": 1.487, "holes": 0.232}, "r2scan_gap_at_one_k_point_ev": 1.845, "largest_force_left_ev_angstrom": 0.082, "structure_from_learned_potential": {"lattice_angstrom": [[9.567, 5.524, 0.0], [-9.567, 5.524, 0.0], [0.0, 0.0, 46.28]], "sites_fractional": [["Ga", 0.0061, 0.5021, 0.6053], ["Ga", 0.1555, 0.8305, 0.6121], ["Ga", 0.0123, 0.0166, 0.6078], ["Ga", 0.1729, 0.3403, 0.6065], ["Ga", 0.3519, 0.6789, 0.6085], ["Ga", 0.3362, 0.1659, 0.6037], ["Ga", 0.5027, 0.5003, 0.6033], ["Ga", 0.6851, 0.8388, 0.6037], ["Ga", 0.5006, 0.0025, 0.6056], ["Ga", 0.6707, 0.3371, 0.605], ["Ga", 0.8323, 0.6652, 0.6035], ["Ga", 0.8301, 0.1665, 0.607], ["N", 0.1759, 0.673, 0.5955], ["N", 0.3269, 0.9916, 0.5933], ["N", 0.1747, 0.1762, 0.5916], ["N", 0.3371, 0.5072, 0.5921], ["N", 0.5145, 0.8425, 0.5926], ["N", 0.503, 0.3339, 0.591], ["N", 0.6682, 0.6658, 0.5903], ["N", 0.8442, 0.0108, 0.5921], ["N", 0.6673, 0.1685, 0.5922], ["N", 0.8392, 0.5013, 0.5916], ["N", 0.9987, 0.839, 0.5931], ["N", 0.0009, 0.3327, 0.5933], ["Ga", 0.1689, 0.669, 0.5516], ["Ga", 0.3314, 0.9974, 0.5507], ["Ga", 0.167, 0.1676, 0.5498], ["Ga", 0.3332, 0.5011, 0.5501], ["Ga", 0.5014, 0.8341, 0.5502], ["Ga", 0.5003, 0.3332, 0.5493], ["Ga", 0.6668, 0.6665, 0.5488], ["Ga", 0.8357, 0.0022, 0.55], ["Ga", 0.6668, 0.1665, 0.55], ["Ga", 0.834, 0.4998, 0.5495], ["Ga", 0.0011, 0.8351, 0.5508], ["Ga", 1.0, 0.3328, 0.5504], ["N", 0.0, 0.5, 0.5363], ["N", 0.1667, 0.8333, 0.5363], ["N", 0.0, 0.0, 0.5363], ["N", 0.1667, 0.3333, 0.5363], ["N", 0.3333, 0.6667, 0.5363], ["N", 0.3333, 0.1667, 0.5363], ["N", 0.5, 0.5, 0.5363], ["N", 0.6667, 0.8333, 0.5363], ["N", 0.5, 0.0, 0.5363], ["N", 0.6667, 0.3333, 0.5363], ["N", 0.8333, 0.6667, 0.5363], ["N", 0.8333, 0.1667, 0.5363], ["Ga", 0.0, 0.5, 0.494], ["Ga", 0.1667, 0.8333, 0.494], ["Ga", 0.0, 0.0, 0.494], ["Ga", 0.1667, 0.3333, 0.494], ["Ga", 0.3333, 0.6667, 0.494], ["Ga", 0.3333, 0.1667, 0.494], ["Ga", 0.5, 0.5, 0.494], ["Ga", 0.6667, 0.8333, 0.494], ["Ga", 0.5, 0.0, 0.494], ["Ga", 0.6667, 0.3333, 0.494], ["Ga", 0.8333, 0.6667, 0.494], ["Ga", 0.8333, 0.1667, 0.494], ["N", 0.1667, 0.6667, 0.4802], ["N", 0.3333, 1.0, 0.4802], ["N", 0.1667, 0.1667, 0.4802], ["N", 0.3333, 0.5, 0.4802], ["N", 0.5, 0.8333, 0.4802], ["N", 0.5, 0.3333, 0.4802], ["N", 0.6667, 0.6667, 0.4802], ["N", 0.8333, 1.0, 0.4802], ["N", 0.6667, 0.1667, 0.4802], ["N", 0.8333, 0.5, 0.4802], ["N", 0.0, 0.8333, 0.4802], ["N", 1.0, 0.3333, 0.4802], ["Ga", 0.1667, 0.6667, 0.4379], ["Ga", 0.3333, 1.0, 0.4379], ["Ga", 0.1667, 0.1667, 0.4379], ["Ga", 0.3333, 0.5, 0.4379], ["Ga", 0.5, 0.8333, 0.4379], ["Ga", 0.5, 0.3333, 0.4379], ["Ga", 0.6667, 0.6667, 0.4379], ["Ga", 0.8333, 1.0, 0.4379], ["Ga", 0.6667, 0.1667, 0.4379], ["Ga", 0.8333, 0.5, 0.4379], ["Ga", 0.0, 0.8333, 0.4379], ["Ga", 1.0, 0.3333, 0.4379], ["N", 0.0, 0.5, 0.4241], ["N", 0.1667, 0.8333, 0.4241], ["N", 0.0, 0.0, 0.4241], ["N", 0.1667, 0.3333, 0.4241], ["N", 0.3333, 0.6667, 0.4241], ["N", 0.3333, 0.1667, 0.4241], ["N", 0.5, 0.5, 0.4241], ["N", 0.6667, 0.8333, 0.4241], ["N", 0.5, 0.0, 0.4241], ["N", 0.6667, 0.3333, 0.4241], ["N", 0.8333, 0.6667, 0.4241], ["N", 0.8333, 0.1667, 0.4241], ["Ga", 0.0, 0.5, 0.3818], ["Ga", 0.1667, 0.8333, 0.3818], ["Ga", 0.0, 0.0, 0.3818], ["Ga", 0.1667, 0.3333, 0.3818], ["Ga", 0.3333, 0.6667, 0.3818], ["Ga", 0.3333, 0.1667, 0.3818], ["Ga", 0.5, 0.5, 0.3818], ["Ga", 0.6667, 0.8333, 0.3818], ["Ga", 0.5, 0.0, 0.3818], ["Ga", 0.6667, 0.3333, 0.3818], ["Ga", 0.8333, 0.6667, 0.3818], ["Ga", 0.8333, 0.1667, 0.3818], ["N", 0.1667, 0.6667, 0.3679], ["N", 0.3333, 1.0, 0.3679], ["N", 0.1667, 0.1667, 0.3679], ["N", 0.3333, 0.5, 0.3679], ["N", 0.5, 0.8333, 0.3679], ["N", 0.5, 0.3333, 0.3679], ["N", 0.6667, 0.6667, 0.3679], ["N", 0.8333, 1.0, 0.3679], ["N", 0.6667, 0.1667, 0.3679], ["N", 0.8333, 0.5, 0.3679], ["N", 0.0, 0.8333, 0.3679], ["N", 1.0, 0.3333, 0.3679], ["H", 0.3333, 1.0, 0.3459], ["H", 0.1667, 0.1667, 0.3459], ["H", 0.3333, 0.5, 0.3459], ["H", 0.5, 0.8333, 0.3459], ["H", 0.6667, 0.6667, 0.3459], ["H", 0.6667, 0.1667, 0.3459], ["H", 0.8333, 0.5, 0.3459], ["H", 0.0, 0.8333, 0.3459], ["H", 1.0, 0.3333, 0.3459], ["Ga", 0.0018, 0.5008, 0.9996], ["Ga", 0.1669, 0.8314, 0.9996], ["Ga", 0.0008, 0.0039, 0.0021], ["Ga", 0.1698, 0.336, 0.0021], ["Ga", 0.336, 0.6757, 0.001], ["Ga", 0.33, 0.169, 0.9988], ["Ga", 0.5039, 0.5088, 0.0004], ["Ga", 0.672, 0.8468, 0.0016], ["Ga", 0.5097, 0.0264, 0.9971], ["Ga", 0.6536, 0.3165, 0.9986], ["Ga", 0.8295, 0.6668, 0.0003], ["Ga", 0.8419, 0.1797, 0.9981], ["N", 0.1673, 0.6685, 0.0144], ["N", 0.3325, 0.0028, 0.0121], ["N", 0.1685, 0.1683, 0.0152], ["N", 0.3372, 0.5077, 0.0135], ["N", 0.5021, 0.8476, 0.0124], ["N", 0.4977, 0.3371, 0.0126], ["N", 0.6684, 0.6758, 0.0146], ["N", 0.838, 0.0105, 0.014], ["N", 0.6763, 0.1705, 0.0159], ["N", 0.8268, 0.4946, 0.0111], ["N", 0.0, 0.8331, 0.0134], ["N", 0.0054, 0.3392, 0.015], ["Ga", 0.1664, 0.6666, 0.0564], ["Ga", 0.3337, 0.0003, 0.0552], ["Ga", 0.1675, 0.1668, 0.0567], ["Ga", 0.3338, 0.501, 0.0562], ["Ga", 0.5004, 0.8363, 0.0555], ["Ga", 0.4999, 0.3335, 0.0556], ["Ga", 0.6671, 0.668, 0.0565], ["Ga", 0.834, 0.0024, 0.0562], ["Ga", 0.6681, 0.1666, 0.0567], ["Ga", 0.8321, 0.4981, 0.055], ["Ga", 0.0003, 0.8331, 0.056], ["Ga", 0.9997, 0.3333, 0.0563], ["N", 0.0, 0.5, 0.0699], ["N", 0.1667, 0.8333, 0.0699], ["N", 0.0, 0.0, 0.0699], ["N", 0.1667, 0.3333, 0.0699], ["N", 0.3333, 0.6667, 0.0699], ["N", 0.3333, 0.1667, 0.0699], ["N", 0.5, 0.5, 0.0699], ["N", 0.6667, 0.8333, 0.0699], ["N", 0.5, 0.0, 0.0699], ["N", 0.6667, 0.3333, 0.0699], ["N", 0.8333, 0.6667, 0.0699], ["N", 0.8333, 0.1667, 0.0699], ["Ga", 0.0, 0.5, 0.1122], ["Ga", 0.1667, 0.8333, 0.1122], ["Ga", 0.0, 0.0, 0.1122], ["Ga", 0.1667, 0.3333, 0.1122], ["Ga", 0.3333, 0.6667, 0.1122], ["Ga", 0.3333, 0.1667, 0.1122], ["Ga", 0.5, 0.5, 0.1122], ["Ga", 0.6667, 0.8333, 0.1122], ["Ga", 0.5, 0.0, 0.1122], ["Ga", 0.6667, 0.3333, 0.1122], ["Ga", 0.8333, 0.6667, 0.1122], ["Ga", 0.8333, 0.1667, 0.1122], ["N", 0.1667, 0.6667, 0.1261], ["N", 0.3333, 1.0, 0.1261], ["N", 0.1667, 0.1667, 0.1261], ["N", 0.3333, 0.5, 0.1261], ["N", 0.5, 0.8333, 0.1261], ["N", 0.5, 0.3333, 0.1261], ["N", 0.6667, 0.6667, 0.1261], ["N", 0.8333, 1.0, 0.1261], ["N", 0.6667, 0.1667, 0.1261], ["N", 0.8333, 0.5, 0.1261], ["N", 0.0, 0.8333, 0.1261], ["N", 1.0, 0.3333, 0.1261], ["Ga", 0.1667, 0.6667, 0.1684], ["Ga", 0.3333, 1.0, 0.1684], ["Ga", 0.1667, 0.1667, 0.1684], ["Ga", 0.3333, 0.5, 0.1684], ["Ga", 0.5, 0.8333, 0.1684], ["Ga", 0.5, 0.3333, 0.1684], ["Ga", 0.6667, 0.6667, 0.1684], ["Ga", 0.8333, 1.0, 0.1684], ["Ga", 0.6667, 0.1667, 0.1684], ["Ga", 0.8333, 0.5, 0.1684], ["Ga", 0.0, 0.8333, 0.1684], ["Ga", 1.0, 0.3333, 0.1684], ["N", 0.0, 0.5, 0.1822], ["N", 0.1667, 0.8333, 0.1822], ["N", 0.0, 0.0, 0.1822], ["N", 0.1667, 0.3333, 0.1822], ["N", 0.3333, 0.6667, 0.1822], ["N", 0.3333, 0.1667, 0.1822], ["N", 0.5, 0.5, 0.1822], ["N", 0.6667, 0.8333, 0.1822], ["N", 0.5, 0.0, 0.1822], ["N", 0.6667, 0.3333, 0.1822], ["N", 0.8333, 0.6667, 0.1822], ["N", 0.8333, 0.1667, 0.1822], ["Ga", 0.0, 0.5, 0.2245], ["Ga", 0.1667, 0.8333, 0.2245], ["Ga", 0.0, 0.0, 0.2245], ["Ga", 0.1667, 0.3333, 0.2245], ["Ga", 0.3333, 0.6667, 0.2245], ["Ga", 0.3333, 0.1667, 0.2245], ["Ga", 0.5, 0.5, 0.2245], ["Ga", 0.6667, 0.8333, 0.2245], ["Ga", 0.5, 0.0, 0.2245], ["Ga", 0.6667, 0.3333, 0.2245], ["Ga", 0.8333, 0.6667, 0.2245], ["Ga", 0.8333, 0.1667, 0.2245], ["N", 0.1667, 0.6667, 0.2383], ["N", 0.3333, 1.0, 0.2383], ["N", 0.1667, 0.1667, 0.2383], ["N", 0.3333, 0.5, 0.2383], ["N", 0.5, 0.8333, 0.2383], ["N", 0.5, 0.3333, 0.2383], ["N", 0.6667, 0.6667, 0.2383], ["N", 0.8333, 1.0, 0.2383], ["N", 0.6667, 0.1667, 0.2383], ["N", 0.8333, 0.5, 0.2383], ["N", 0.0, 0.8333, 0.2383], ["N", 1.0, 0.3333, 0.2383], ["H", 0.3333, 1.0, 0.2603], ["H", 0.1667, 0.1667, 0.2603], ["H", 0.3333, 0.5, 0.2603], ["H", 0.5, 0.8333, 0.2603], ["H", 0.6667, 0.6667, 0.2603], ["H", 0.6667, 0.1667, 0.2603], ["H", 0.8333, 0.5, 0.2603], ["H", 0.0, 0.8333, 0.2603], ["H", 1.0, 0.3333, 0.2603], ["Zr", 0.4414, 0.2082, 0.9269], ["O", 0.5405, 0.7542, 0.7921], ["O", 0.5488, 0.3109, 0.8016], ["O", 0.7545, 0.8302, 0.6414], ["Al", 0.0224, 0.0015, 0.805], ["O", 0.4968, 0.0169, 0.6463], ["Al", 0.3901, 0.6481, 0.7676], ["O", 0.598, 0.8606, 0.9048], ["N", 0.8474, 0.2428, 0.7024], ["O", 0.019, 0.0428, 0.8441], ["Al", 0.1202, 0.5363, 0.8115], ["Zr", 0.6737, 0.4877, 0.7714], ["Zr", 0.21, 0.1917, 0.6699], ["O", 0.504, 0.5085, 0.6434], ["Zr", 0.5885, 0.0395, 0.8726], ["O", 0.5331, 0.5477, 0.9606], ["N", 0.4213, 0.7029, 0.6488], ["O", 0.1769, 0.642, 0.844], ["Zr", 0.006, 0.8379, 0.9378], ["Al", 0.8573, 0.303, 0.7858], ["O", 0.2947, 0.1632, 0.9584], ["O", 0.9042, 0.6647, 0.8449], ["N", 0.1884, 0.361, 0.648], ["N", 0.6187, 0.9104, 0.686], ["N", 0.6268, 0.4701, 0.8607], ["O", 0.4264, 0.0588, 0.9003], ["Zr", 0.8042, 0.4964, 0.8867], ["O", 0.6116, 0.9134, 0.8403], ["Al", 0.1375, 0.1532, 0.9422], ["N", 0.9169, 0.6857, 0.9054], ["Al", 0.9513, 0.6115, 0.6625], ["O", 0.0425, 0.5025, 0.9609], ["Al", 0.4406, 0.8621, 0.6701], ["N", 0.0749, 0.797, 0.6511], ["N", 0.1383, 0.0028, 0.9076], ["Al", 0.0779, 0.7482, 0.8296], ["O", 0.4226, 0.0876, 0.7597], ["O", 0.932, 0.8368, 0.6953], ["O", 0.3569, 0.2906, 0.8516], ["O", 0.8191, 0.1206, 0.8561], ["N", 0.8427, 0.5411, 0.6978], ["Al", 0.1795, 0.6527, 0.9414], ["O", 0.6735, 0.8707, 0.9608], ["O", 0.1007, 0.8979, 0.8037], ["N", 0.0784, 0.758, 0.7313], ["O", 0.5481, 0.1614, 0.8443], ["O", 0.3526, 0.4699, 0.6951], ["Al", 0.3572, 0.5165, 0.6584], ["N", 0.5576, 0.1734, 0.9649], ["Al", 0.9488, 0.2991, 0.8541], ["Al", 0.0466, 0.3475, 0.9421], ["Al", 0.4539, 0.4481, 0.8757], ["N", 0.042, 0.0403, 0.6494], ["O", 0.864, 0.8957, 0.9119], ["Al", 0.707, 0.7675, 0.7825], ["O", 0.7065, 0.1447, 0.7907], ["N", 0.1307, 0.3547, 0.8631], ["Zr", 0.4451, 0.1935, 0.7226], ["N", 0.7593, 0.7947, 0.8577], ["Al", 0.8883, 0.7064, 0.7229], ["O", 0.5626, 0.1418, 0.6941], ["Al", 0.7949, 0.9605, 0.839], ["Al", 0.6074, 0.761, 0.6639], ["Al", 0.2089, 0.4226, 0.7189], ["Al", 0.5178, 0.3071, 0.8394], ["Zr", 0.522, 0.7174, 0.9396], ["O", 0.2899, 0.5826, 0.8011], ["N", 0.4293, 0.6077, 0.8688], ["Al", 0.486, 0.5419, 0.7234], ["O", 0.8188, 0.1712, 0.6481], ["Zr", 0.6519, 0.5004, 0.6737], ["O", 0.8201, 0.6748, 0.9602], ["Al", 0.6763, 0.5549, 0.9384], ["Zr", 0.9624, 0.8506, 0.8765], ["Zr", 0.9961, 0.3262, 0.6688], ["Zr", 0.1613, 0.1971, 0.8767], ["Al", 0.7315, 0.6343, 0.8395], ["O", 0.0629, 0.1045, 0.7735], ["N", 0.2964, 0.8242, 0.6924], ["O", 0.3465, 0.695, 0.9596], ["O", 0.9077, 0.4057, 0.8751], ["Zr", 0.9043, 0.4175, 0.7243], ["O", 0.6699, 0.6113, 0.8045], ["O", 0.651, 0.3319, 0.6445], ["O", 0.3449, 0.1576, 0.6437], ["N", 0.2545, 0.098, 0.7056], ["Zr", 0.5186, 0.1034, 0.7978], ["O", 0.2228, 0.7382, 0.9071], ["Al", 0.5043, 0.1864, 0.6607], ["O", 0.8022, 0.4072, 0.7649], ["O", 0.3725, 0.8932, 0.8036], ["Zr", 0.4167, 0.7623, 0.8279], ["N", 0.7716, 0.6846, 0.7538], ["O", 0.1579, 0.3062, 0.963], ["O", 0.1003, 0.2453, 0.7062], ["O", 0.6068, 0.623, 0.9108], ["O", 0.0002, 0.0042, 0.9617], ["O", 0.1491, 0.8675, 0.8595], ["O", 0.1722, 0.4967, 0.9208], ["O", 0.7062, 0.1357, 0.9097], ["Zr", 0.967, 0.1335, 0.7416], ["Zr", 0.158, 0.8912, 0.6937], ["Al", 0.2041, 0.6904, 0.7191], ["O", 0.3222, 0.4801, 0.7483], ["Al", 0.9217, 0.8495, 0.6572], ["N", 0.6707, 0.3866, 0.9248], ["O", 0.5266, 0.409, 0.7387], ["O", 0.9658, 0.3668, 0.8167], ["O", 0.8139, 0.6311, 0.6442], ["N", 0.1054, 0.5019, 0.7075], ["Al", 0.6611, 0.8261, 0.717], ["Al", 0.6995, 0.103, 0.6817], ["Al", 0.2722, 0.8952, 0.8874], ["O", 0.4871, 0.3178, 0.6848], ["O", 0.3973, 0.8725, 0.8646], ["O", 0.7949, 0.9564, 0.7376], ["N", 0.0321, 0.1926, 0.915], ["O", 0.3657, 0.3242, 0.9053], ["N", 0.8564, 0.2169, 0.9573], ["N", 0.0692, 0.6518, 0.795], ["Al", 0.7146, 0.24, 0.9406], ["O", 0.833, 0.9172, 0.8031], ["O", 0.9644, 0.3025, 0.7577], ["Zr", 0.1872, 0.8188, 0.7726], ["O", 0.1424, 0.7889, 0.9597], ["Al", 0.6117, 0.7381, 0.8817], ["N", 0.6315, 0.66, 0.6942], ["Zr", 0.8266, 0.0435, 0.9262], ["Zr", 0.2216, 0.5542, 0.8798], ["O", 0.9865, 0.486, 0.6466], ["O", 0.2937, 0.7241, 0.7523], ["O", 0.5271, 0.7068, 0.7395]]}, "structure_after_r2scan": {"lattice_angstrom": [[9.567, 5.524, 0.0], [-9.567, 5.524, 0.0], [0.0, 0.0, 46.28]], "sites_fractional": [["Ga", 0.0028, 0.4972, 0.6057], ["Ga", 0.1506, 0.8242, 0.6123], ["Ga", 0.0086, 0.0109, 0.6082], ["Ga", 0.1693, 0.3354, 0.607], ["Ga", 0.3487, 0.6739, 0.6089], ["Ga", 0.3337, 0.1619, 0.6038], ["Ga", 0.4997, 0.4963, 0.6036], ["Ga", 0.6816, 0.8344, 0.6044], ["Ga", 0.4965, 0.9974, 0.6059], ["Ga", 0.6673, 0.3324, 0.6054], ["Ga", 0.8286, 0.6601, 0.6039], ["Ga", 0.8263, 0.1618, 0.6075], ["N", 0.1728, 0.6682, 0.5956], ["N", 0.3239, 0.9876, 0.5932], ["N", 0.1715, 0.1715, 0.5918], ["N", 0.3342, 0.5027, 0.5922], ["N", 0.5115, 0.8382, 0.5929], ["N", 0.5006, 0.3306, 0.591], ["N", 0.6654, 0.6621, 0.5905], ["N", 0.8407, 0.0061, 0.5924], ["N", 0.6638, 0.1641, 0.5924], ["N", 0.8363, 0.4971, 0.5918], ["N", 0.995, 0.8338, 0.5932], ["N", 0.9974, 0.3282, 0.5934], ["Ga", 0.1686, 0.6685, 0.5518], ["Ga", 0.331, 0.9969, 0.5508], ["Ga", 0.1667, 0.1673, 0.5501], ["Ga", 0.3328, 0.5006, 0.5503], ["Ga", 0.5012, 0.8338, 0.5505], ["Ga", 0.5001, 0.3329, 0.5494], ["Ga", 0.6666, 0.6662, 0.549], ["Ga", 0.8353, 0.0017, 0.5503], ["Ga", 0.6665, 0.1661, 0.5503], ["Ga", 0.8337, 0.4994, 0.5497], ["Ga", 0.0006, 0.8345, 0.5509], ["Ga", 0.9996, 0.3322, 0.5507], ["N", 0.0, 0.5, 0.5363], ["N", 0.1667, 0.8333, 0.5363], ["N", 0.0, 0.0, 0.5363], ["N", 0.1667, 0.3333, 0.5363], ["N", 0.3333, 0.6667, 0.5363], ["N", 0.3333, 0.1667, 0.5363], ["N", 0.5, 0.5, 0.5363], ["N", 0.6667, 0.8333, 0.5363], ["N", 0.5, 0.0, 0.5363], ["N", 0.6667, 0.3333, 0.5363], ["N", 0.8333, 0.6667, 0.5363], ["N", 0.8333, 0.1667, 0.5363], ["Ga", 0.0, 0.5, 0.494], ["Ga", 0.1667, 0.8333, 0.494], ["Ga", 0.0, 0.0, 0.494], ["Ga", 0.1667, 0.3333, 0.494], ["Ga", 0.3333, 0.6667, 0.494], ["Ga", 0.3333, 0.1667, 0.494], ["Ga", 0.5, 0.5, 0.494], ["Ga", 0.6667, 0.8333, 0.494], ["Ga", 0.5, 0.0, 0.494], ["Ga", 0.6667, 0.3333, 0.494], ["Ga", 0.8333, 0.6667, 0.494], ["Ga", 0.8333, 0.1667, 0.494], ["N", 0.1667, 0.6667, 0.4802], ["N", 0.3333, 1.0, 0.4802], ["N", 0.1667, 0.1667, 0.4802], ["N", 0.3333, 0.5, 0.4802], ["N", 0.5, 0.8333, 0.4802], ["N", 0.5, 0.3333, 0.4802], ["N", 0.6667, 0.6667, 0.4802], ["N", 0.8333, 1.0, 0.4802], ["N", 0.6667, 0.1667, 0.4802], ["N", 0.8333, 0.5, 0.4802], ["N", 0.0, 0.8333, 0.4802], ["N", 1.0, 0.3333, 0.4802], ["Ga", 0.1667, 0.6667, 0.4379], ["Ga", 0.3333, 1.0, 0.4379], ["Ga", 0.1667, 0.1667, 0.4379], ["Ga", 0.3333, 0.5, 0.4379], ["Ga", 0.5, 0.8333, 0.4379], ["Ga", 0.5, 0.3333, 0.4379], ["Ga", 0.6667, 0.6667, 0.4379], ["Ga", 0.8333, 1.0, 0.4379], ["Ga", 0.6667, 0.1667, 0.4379], ["Ga", 0.8333, 0.5, 0.4379], ["Ga", 0.0, 0.8333, 0.4379], ["Ga", 1.0, 0.3333, 0.4379], ["N", 0.0, 0.5, 0.4241], ["N", 0.1667, 0.8333, 0.4241], ["N", 0.0, 0.0, 0.4241], ["N", 0.1667, 0.3333, 0.4241], ["N", 0.3333, 0.6667, 0.4241], ["N", 0.3333, 0.1667, 0.4241], ["N", 0.5, 0.5, 0.4241], ["N", 0.6667, 0.8333, 0.4241], ["N", 0.5, 0.0, 0.4241], ["N", 0.6667, 0.3333, 0.4241], ["N", 0.8333, 0.6667, 0.4241], ["N", 0.8333, 0.1667, 0.4241], ["Ga", 0.0, 0.5, 0.3818], ["Ga", 0.1667, 0.8333, 0.3818], ["Ga", 0.0, 0.0, 0.3818], ["Ga", 0.1667, 0.3333, 0.3818], ["Ga", 0.3333, 0.6667, 0.3818], ["Ga", 0.3333, 0.1667, 0.3818], ["Ga", 0.5, 0.5, 0.3818], ["Ga", 0.6667, 0.8333, 0.3818], ["Ga", 0.5, 0.0, 0.3818], ["Ga", 0.6667, 0.3333, 0.3818], ["Ga", 0.8333, 0.6667, 0.3818], ["Ga", 0.8333, 0.1667, 0.3818], ["N", 0.1667, 0.6667, 0.3679], ["N", 0.3333, 1.0, 0.3679], ["N", 0.1667, 0.1667, 0.3679], ["N", 0.3333, 0.5, 0.3679], ["N", 0.5, 0.8333, 0.3679], ["N", 0.5, 0.3333, 0.3679], ["N", 0.6667, 0.6667, 0.3679], ["N", 0.8333, 1.0, 0.3679], ["N", 0.6667, 0.1667, 0.3679], ["N", 0.8333, 0.5, 0.3679], ["N", 0.0, 0.8333, 0.3679], ["N", 1.0, 0.3333, 0.3679], ["H", 0.3333, 1.0, 0.3459], ["H", 0.1667, 0.1667, 0.3459], ["H", 0.3333, 0.5, 0.3459], ["H", 0.5, 0.8333, 0.3459], ["H", 0.6667, 0.6667, 0.3459], ["H", 0.6667, 0.1667, 0.3459], ["H", 0.8333, 0.5, 0.3459], ["H", 0.0, 0.8333, 0.3459], ["H", 1.0, 0.3333, 0.3459], ["Ga", 0.9981, 0.4971, 1.0], ["Ga", 0.1628, 0.8268, 0.9995], ["Ga", 0.9987, 0.998, 0.0021], ["Ga", 0.1668, 0.3332, 0.0031], ["Ga", 0.3326, 0.6716, 0.0007], ["Ga", 0.3279, 0.1653, 0.9985], ["Ga", 0.5036, 0.5058, 0.9997], ["Ga", 0.6702, 0.8432, 0.0009], ["Ga", 0.5063, 0.0218, 0.9969], ["Ga", 0.6504, 0.312, 0.9982], ["Ga", 0.8261, 0.6622, 0.0003], ["Ga", 0.838, 0.1755, 0.9979], ["N", 0.1648, 0.6647, 0.0145], ["N", 0.3291, 0.9988, 0.0121], ["N", 0.1661, 0.1645, 0.0152], ["N", 0.3361, 0.5048, 0.0134], ["N", 0.4999, 0.8435, 0.012], ["N", 0.4954, 0.3335, 0.0125], ["N", 0.6664, 0.6734, 0.0146], ["N", 0.8363, 0.0067, 0.0136], ["N", 0.6731, 0.1664, 0.0159], ["N", 0.8239, 0.4907, 0.0115], ["N", 0.9969, 0.8283, 0.0138], ["N", 0.0014, 0.3353, 0.0152], ["Ga", 0.1662, 0.6663, 0.0563], ["Ga", 0.3332, 0.9998, 0.0551], ["Ga", 0.1672, 0.1662, 0.0567], ["Ga", 0.3342, 0.5011, 0.056], ["Ga", 0.5002, 0.8361, 0.0551], ["Ga", 0.4996, 0.3333, 0.0554], ["Ga", 0.6668, 0.6678, 0.0563], ["Ga", 0.8337, 0.002, 0.0559], ["Ga", 0.6679, 0.1664, 0.0566], ["Ga", 0.8314, 0.4976, 0.0549], ["Ga", 0.9998, 0.8324, 0.056], ["Ga", 0.9989, 0.3329, 0.0564], ["N", 0.0, 0.5, 0.0699], ["N", 0.1667, 0.8333, 0.0699], ["N", 0.0, 0.0, 0.0699], ["N", 0.1667, 0.3333, 0.0699], ["N", 0.3333, 0.6667, 0.0699], ["N", 0.3333, 0.1667, 0.0699], ["N", 0.5, 0.5, 0.0699], ["N", 0.6667, 0.8333, 0.0699], ["N", 0.5, 0.0, 0.0699], ["N", 0.6667, 0.3333, 0.0699], ["N", 0.8333, 0.6667, 0.0699], ["N", 0.8333, 0.1667, 0.0699], ["Ga", 0.0, 0.5, 0.1122], ["Ga", 0.1667, 0.8333, 0.1122], ["Ga", 0.0, 0.0, 0.1122], ["Ga", 0.1667, 0.3333, 0.1122], ["Ga", 0.3333, 0.6667, 0.1122], ["Ga", 0.3333, 0.1667, 0.1122], ["Ga", 0.5, 0.5, 0.1122], ["Ga", 0.6667, 0.8333, 0.1122], ["Ga", 0.5, 0.0, 0.1122], ["Ga", 0.6667, 0.3333, 0.1122], ["Ga", 0.8333, 0.6667, 0.1122], ["Ga", 0.8333, 0.1667, 0.1122], ["N", 0.1667, 0.6667, 0.1261], ["N", 0.3333, 1.0, 0.1261], ["N", 0.1667, 0.1667, 0.1261], ["N", 0.3333, 0.5, 0.1261], ["N", 0.5, 0.8333, 0.1261], ["N", 0.5, 0.3333, 0.1261], ["N", 0.6667, 0.6667, 0.1261], ["N", 0.8333, 1.0, 0.1261], ["N", 0.6667, 0.1667, 0.1261], ["N", 0.8333, 0.5, 0.1261], ["N", 0.0, 0.8333, 0.1261], ["N", 1.0, 0.3333, 0.1261], ["Ga", 0.1667, 0.6667, 0.1684], ["Ga", 0.3333, 1.0, 0.1684], ["Ga", 0.1667, 0.1667, 0.1684], ["Ga", 0.3333, 0.5, 0.1684], ["Ga", 0.5, 0.8333, 0.1684], ["Ga", 0.5, 0.3333, 0.1684], ["Ga", 0.6667, 0.6667, 0.1684], ["Ga", 0.8333, 1.0, 0.1684], ["Ga", 0.6667, 0.1667, 0.1684], ["Ga", 0.8333, 0.5, 0.1684], ["Ga", 0.0, 0.8333, 0.1684], ["Ga", 1.0, 0.3333, 0.1684], ["N", 0.0, 0.5, 0.1822], ["N", 0.1667, 0.8333, 0.1822], ["N", 0.0, 0.0, 0.1822], ["N", 0.1667, 0.3333, 0.1822], ["N", 0.3333, 0.6667, 0.1822], ["N", 0.3333, 0.1667, 0.1822], ["N", 0.5, 0.5, 0.1822], ["N", 0.6667, 0.8333, 0.1822], ["N", 0.5, 0.0, 0.1822], ["N", 0.6667, 0.3333, 0.1822], ["N", 0.8333, 0.6667, 0.1822], ["N", 0.8333, 0.1667, 0.1822], ["Ga", 0.0, 0.5, 0.2245], ["Ga", 0.1667, 0.8333, 0.2245], ["Ga", 0.0, 0.0, 0.2245], ["Ga", 0.1667, 0.3333, 0.2245], ["Ga", 0.3333, 0.6667, 0.2245], ["Ga", 0.3333, 0.1667, 0.2245], ["Ga", 0.5, 0.5, 0.2245], ["Ga", 0.6667, 0.8333, 0.2245], ["Ga", 0.5, 0.0, 0.2245], ["Ga", 0.6667, 0.3333, 0.2245], ["Ga", 0.8333, 0.6667, 0.2245], ["Ga", 0.8333, 0.1667, 0.2245], ["N", 0.1667, 0.6667, 0.2383], ["N", 0.3333, 1.0, 0.2383], ["N", 0.1667, 0.1667, 0.2383], ["N", 0.3333, 0.5, 0.2383], ["N", 0.5, 0.8333, 0.2383], ["N", 0.5, 0.3333, 0.2383], ["N", 0.6667, 0.6667, 0.2383], ["N", 0.8333, 1.0, 0.2383], ["N", 0.6667, 0.1667, 0.2383], ["N", 0.8333, 0.5, 0.2383], ["N", 0.0, 0.8333, 0.2383], ["N", 1.0, 0.3333, 0.2383], ["H", 0.3333, 1.0, 0.2603], ["H", 0.1667, 0.1667, 0.2603], ["H", 0.3333, 0.5, 0.2603], ["H", 0.5, 0.8333, 0.2603], ["H", 0.6667, 0.6667, 0.2603], ["H", 0.6667, 0.1667, 0.2603], ["H", 0.8333, 0.5, 0.2603], ["H", 0.0, 0.8333, 0.2603], ["H", 1.0, 0.3333, 0.2603], ["Zr", 0.4351, 0.1993, 0.9263], ["O", 0.5122, 0.7326, 0.7949], ["O", 0.5314, 0.2849, 0.8017], ["O", 0.747, 0.8225, 0.6422], ["Al", 0.992, 0.9698, 0.8051], ["O", 0.488, 0.0069, 0.6465], ["Al", 0.3713, 0.6271, 0.7695], ["O", 0.5713, 0.8379, 0.9041], ["N", 0.841, 0.2315, 0.7026], ["O", 0.9935, 0.0114, 0.8441], ["Al", 0.0931, 0.5042, 0.8113], ["Zr", 0.6607, 0.4682, 0.7718], ["Zr", 0.2005, 0.1777, 0.6702], ["O", 0.4983, 0.5014, 0.6437], ["Zr", 0.5566, 0.0091, 0.8744], ["O", 0.534, 0.5438, 0.9603], ["N", 0.4145, 0.6942, 0.6491], ["O", 0.1461, 0.6111, 0.8434], ["Zr", 0.9961, 0.8226, 0.9366], ["Al", 0.8343, 0.2745, 0.7855], ["O", 0.2894, 0.1593, 0.9581], ["O", 0.8666, 0.6277, 0.8443], ["N", 0.1825, 0.352, 0.6485], ["N", 0.6089, 0.8987, 0.687], ["N", 0.5946, 0.4416, 0.8602], ["O", 0.4053, 0.0395, 0.9013], ["Zr", 0.7785, 0.4691, 0.8845], ["O", 0.5787, 0.8877, 0.8416], ["Al", 0.1319, 0.1534, 0.9446], ["N", 0.865, 0.6509, 0.9062], ["Al", 0.9412, 0.5998, 0.6627], ["O", 0.032, 0.4928, 0.9612], ["Al", 0.433, 0.8526, 0.6706], ["N", 0.0674, 0.7854, 0.6511], ["N", 0.1164, 0.9542, 0.9039], ["Al", 0.0408, 0.7103, 0.8286], ["O", 0.416, 0.0728, 0.7591], ["O", 0.9243, 0.8215, 0.6955], ["O", 0.3274, 0.2593, 0.8504], ["O", 0.7955, 0.0908, 0.8573], ["N", 0.8325, 0.5271, 0.6975], ["Al", 0.1682, 0.6399, 0.9415], ["O", 0.6703, 0.8647, 0.9601], ["O", 0.0645, 0.8609, 0.8028], ["N", 0.0673, 0.7387, 0.7308], ["O", 0.5236, 0.1347, 0.8447], ["O", 0.347, 0.4636, 0.6957], ["Al", 0.3509, 0.5072, 0.659], ["N", 0.5512, 0.1658, 0.9653], ["Al", 0.9225, 0.2696, 0.8542], ["Al", 0.0344, 0.3358, 0.9426], ["Al", 0.421, 0.4195, 0.8739], ["N", 0.0335, 0.0284, 0.6495], ["O", 0.8521, 0.8828, 0.9114], ["Al", 0.6747, 0.7413, 0.7808], ["O", 0.6869, 0.1148, 0.791], ["N", 0.1058, 0.3257, 0.8628], ["Zr", 0.4369, 0.1793, 0.7231], ["N", 0.7271, 0.7664, 0.8571], ["Al", 0.8778, 0.6894, 0.7231], ["O", 0.5557, 0.1305, 0.6942], ["Al", 0.7595, 0.9303, 0.8383], ["Al", 0.5997, 0.7514, 0.6647], ["Al", 0.2014, 0.4095, 0.719], ["Al", 0.4906, 0.2778, 0.839], ["Zr", 0.5145, 0.7039, 0.9402], ["O", 0.2634, 0.5543, 0.8014], ["N", 0.3969, 0.5799, 0.8678], ["Al", 0.4792, 0.5297, 0.7247], ["O", 0.8135, 0.162, 0.6485], ["Zr", 0.6433, 0.4903, 0.6743], ["O", 0.8146, 0.6648, 0.9607], ["Al", 0.6879, 0.5578, 0.9339], ["Zr", 0.9311, 0.8194, 0.8752], ["Zr", 0.9912, 0.3197, 0.6694], ["Zr", 0.136, 0.1697, 0.8757], ["Al", 0.6954, 0.6054, 0.8389], ["O", 0.0446, 0.0827, 0.775], ["N", 0.2898, 0.8116, 0.6934], ["O", 0.3371, 0.685, 0.9594], ["O", 0.8941, 0.3842, 0.876], ["Zr", 0.894, 0.4025, 0.725], ["O", 0.6376, 0.5852, 0.8034], ["O", 0.6442, 0.3231, 0.6447], ["O", 0.3398, 0.1516, 0.6435], ["N", 0.2468, 0.0838, 0.705], ["Zr", 0.4998, 0.0777, 0.7981], ["O", 0.1837, 0.7129, 0.9069], ["Al", 0.4977, 0.1772, 0.6611], ["O", 0.7792, 0.3764, 0.7642], ["O", 0.3432, 0.8701, 0.8037], ["Zr", 0.3838, 0.736, 0.8289], ["N", 0.7637, 0.6626, 0.7545], ["O", 0.148, 0.3008, 0.9643], ["O", 0.0952, 0.2323, 0.7068], ["O", 0.5847, 0.6081, 0.9102], ["O", 0.0034, 0.9923, 0.9618], ["O", 0.1109, 0.8264, 0.8581], ["O", 0.1615, 0.4814, 0.9214], ["O", 0.6873, 0.1147, 0.9102], ["Zr", 0.9599, 0.1187, 0.7421], ["Zr", 0.1499, 0.8761, 0.6939], ["Al", 0.1935, 0.6743, 0.7191], ["O", 0.3153, 0.4686, 0.7483], ["Al", 0.9141, 0.8388, 0.6576], ["N", 0.6552, 0.3678, 0.9236], ["O", 0.5148, 0.3933, 0.7388], ["O", 0.938, 0.3368, 0.8171], ["O", 0.8058, 0.6231, 0.6445], ["N", 0.0951, 0.4859, 0.7074], ["Al", 0.6516, 0.8134, 0.7178], ["Al", 0.6932, 0.0921, 0.6824], ["Al", 0.2348, 0.8739, 0.8876], ["O", 0.4807, 0.3069, 0.6851], ["O", 0.363, 0.8472, 0.8657], ["O", 0.7874, 0.9451, 0.7373], ["N", 0.0241, 0.1757, 0.9162], ["O", 0.3398, 0.2963, 0.9041], ["N", 0.8475, 0.2054, 0.9569], ["N", 0.0389, 0.6167, 0.7941], ["Al", 0.7033, 0.2261, 0.9401], ["O", 0.803, 0.8905, 0.8026], ["O", 0.9515, 0.2841, 0.7584], ["Zr", 0.1615, 0.7882, 0.7734], ["O", 0.1343, 0.78, 0.96], ["Al", 0.5778, 0.712, 0.8807], ["N", 0.6202, 0.6498, 0.6952], ["Zr", 0.815, 0.0304, 0.9253], ["Zr", 0.1893, 0.5255, 0.8796], ["O", 0.9794, 0.4766, 0.6466], ["O", 0.2795, 0.7032, 0.7525], ["O", 0.5357, 0.6945, 0.7446]]}, "definitions": "The barrier for holes is the channel's valence edge less the insulator's, and that for electrons is the insulator's conduction edge less the channel's. By our own rule, the glass's valence edge passes over one filled level for every 20 anions, which in oxides usually puts it 0.2 to 0.7 eV under the highest, and with nitrogen can put it further. Its conduction edge passes over up to as many empty levels that are spread over fewer than ten atoms.", "run_times": ["r²SCAN and HSE06 on the channel's crystal (4 atoms): 11 s on 16 vCPUs (Intel Xeon).", "melt, quench and vibrations of the glass with PET-MAD, 6 runs (119 atoms): 1,091 to 1,161 s each on 4 vCPUs (Intel Xeon).", "r²SCAN relaxation of the glass in the DFT code, 6 runs (119 atoms): 146 to 546 s each on 16 vCPUs (Intel Xeon).", "levels of the glass in the DFT code, once with HSE06 and twice with dielectric-dependent PBE0, 6 runs (119 atoms): 312 to 539 s each on 16 vCPUs (Intel Xeon).", "melt and quench of the insulator on the channel with PET-MAD, 10 runs (300 atoms): 769 to 1,227 s each on 16 vCPUs (AMD EPYC, Intel Xeon).", "r²SCAN relaxation of the stack in the DFT code, 10 runs (390 atoms): 394 to 904 s each on 16 vCPUs (Intel Xeon)."]}